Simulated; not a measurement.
{"formula": "V6Mo5Cr", "space_group": "Cmmm", "property": "plasma frequency and Fermi velocity", "method": {"name": "r²SCAN", "program": "The DFT code and BoltzTraP2 26.3.1", "known_error": "In our tests on 28 metals, its plasma frequencies missed the measured ones by 13% in the median and were mostly too high, most of all in the magnets Fe and FeSn, at 1.7 and 2.6 times the measured."}, "notes": ["BoltzTraP2 interpolated the bands from 12032 irreducible k-points. The sums over the Fermi surface are at 300 K, without spin–orbit coupling. The plasma frequency is Drude's, unscreened. All electrons are taken to have one mean free path λ, which isn't calculated. Correlations that make electrons heavier are left out.", "These are the figures of the magnetic order that is given, and can change much with that order.", "The remaining notes are on the crystal's structure and ground state.", "r²SCAN puts the magnetic metals Cr, Fe and Co too low in energy beside many of their compounds, so one that has been made can seem unstable, most of all where that element is among its competing phases.", "r²SCAN can give a metal moments that are too large, or that the real one lacks, and can choose the wrong order."], "structure": {"cell": {"a": 4.279, "b": 12.972, "c": 6.086}, "sites": [["V", "4k", 0, 0, 0.2502], ["V", "8n", 0, 0.3337, 0.2512], ["Mo", "2b", 0.5, 0, 0], ["Mo", "4i", 0, 0.1667, 0], ["Mo", "4j", 0, 0.1641, 0.5], ["Cr", "2c", 0.5, 0, 0.5]], "relaxed_in": "r²SCAN", "starting_structure": "a calculated one from the Alexandria database"}, "values": {"plasma_frequency_eV": 4.63, "rms_fermi_velocity_1e5_m_per_s": 4.36, "resistivity_times_mean_free_path_1e-16_ohm_m2": 11.0, "lowest_plasma_frequency_eV": 4.25, "highest_plasma_frequency_eV": 5.16, "resistivity_times_mean_free_path_along_best_axis_1e-16_ohm_m2": 9.24, "resistivity_times_mean_free_path_along_worst_axis_1e-16_ohm_m2": 12.5}, "ground_state": {"method": "r²SCAN", "program": "dft", "energy_above_hull_meV_per_atom": 24, "magnetic_order": "antiferromagnetic"}, "notes_on_the_results": {"notes": ["The plasma frequency is 5.16 eV along a, 4.42 along c and 4.25 along b, with a root mean square of 4.63. On their own k-mesh, these sums have 0.61 states per eV and atom at the Fermi level.", "The resistivity times λ is 9.24 × 10⁻¹⁶ Ω m² along a, 11.9 along c and 12.5 along b, with a harmonic mean of 11.0."]}, "run_times": {"this_property": ["r²SCAN single point with band energies, 83 runs (24 atoms, 288 k-points, spin-polarised): from 70 s (bands at 44 k-points) to 4.6 min (bands at 282 k-points) on 16 vCPUs, summing to 3.7 h.", "BoltzTraP2, band interpolation and Boltzmann transport, 5 runs (24 atoms, 30 bands): from 6 s (44 irreducible k-points) to 44 s (2,106 irreducible k-points) on 4 vCPUs (AMD EPYC), summing to 84 s.", "BoltzTraP2, band interpolation and Boltzmann transport, 2 runs (24 atoms, 30 bands): 2.6 min (5,494 irreducible k-points) and 9.8 min (12,032 irreducible k-points) on 32 vCPUs (AMD EPYC).", "Together these used 66 vCPU-hours."]}}